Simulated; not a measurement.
{"material": "amorphous Si₆₇Al₃₃ oxynitride with 65% N", "nominal_atomic_percent": {"Al": 13.84, "N": 37.75, "O": 20.32, "Si": 28.09}, "how_its_cells_were_made": "The learned potential PET-MAD-S 1.6 cooled 6 melts of about 100 atoms (starting temperature 3700 to 4300 K) at 81 to 95 K/ps, with its pressure corrected to DFT's, to 45% of their starting temperature, and then to 300 K in a few ps. VASP, in r²SCAN+rVV10 without spin, then relaxed each glass's atoms and volume at 0 K. Springs kept the hot anions from pairing. So fast a quench leaves more disorder than a real glass has, and the composition may really crystallise or unmix.", "cell": "Number 3 of 6. One cell's values scatter about the glass's.", "atoms_in_the_cell": {"Al": 14, "N": 38, "O": 20, "Si": 28}, "structure": {"method": "A learned potential's quench, last relaxed in r²SCAN+rVV10 by our DFT code.", "cubic_cell_side_angstrom": 10.244, "positions_angstrom": {"Al": [[9.82, 5.09, 2.97], [4.03, 6.0, 8.42], [7.23, 6.5, 9.48], [3.87, 9.94, 2.77], [8.5, 9.15, 3.16], [4.81, 0.2, 8.31], [0.72, 7.64, 1.94], [2.15, 8.91, 9.39], [7.33, 6.59, 4.47], [8.93, 2.65, 7.63], [4.1, 5.6, 5.74], [7.82, 6.36, 1.85], [4.12, 2.88, 7.57], [4.98, 10.2, 5.53]], "N": [[5.71, 3.81, 7.06], [2.4, 1.88, 7.55], [8.06, 2.31, 6.07], [10.06, 1.42, 1.52], [3.19, 5.6, 4.15], [7.92, 5.08, 3.38], [8.23, 10.17, 4.61], [6.91, 5.14, 0.57], [5.0, 6.53, 2.25], [0.32, 3.82, 7.87], [6.13, 6.39, 8.03], [2.39, 0.51, 1.91], [5.35, 1.28, 6.76], [7.24, 7.74, 3.02], [1.16, 9.52, 7.99], [9.93, 1.42, 8.49], [5.42, 3.71, 2.46], [9.52, 3.92, 0.57], [6.21, 8.75, 5.95], [9.63, 6.44, 1.54], [3.19, 4.68, 7.24], [7.95, 10.07, 1.67], [8.62, 7.51, 5.45], [1.03, 4.03, 2.52], [1.38, 3.73, 5.28], [6.98, 7.82, 0.45], [4.84, 0.75, 3.87], [9.02, 6.09, 9.08], [7.25, 2.32, 0.71], [0.35, 9.15, 3.03], [3.0, 2.72, 3.8], [2.32, 6.8, 1.79], [1.9, 0.42, 5.23], [4.09, 5.2, 0.0], [1.81, 2.46, 10.24], [3.13, 8.5, 3.75], [8.0, 2.3, 3.23], [0.52, 6.0, 6.7]], "O": [[1.02, 8.26, 5.51], [5.27, 8.76, 8.5], [3.66, 9.78, 6.89], [5.93, 3.02, 4.63], [4.89, 2.13, 9.09], [8.9, 9.32, 9.51], [4.97, 9.17, 1.68], [4.1, 7.05, 6.8], [1.3, 5.47, 9.98], [0.02, 1.8, 4.39], [7.84, 3.52, 8.7], [6.37, 0.23, 9.77], [6.01, 5.81, 5.43], [2.93, 7.28, 9.34], [8.68, 9.67, 7.13], [0.3, 6.29, 4.01], [3.32, 0.07, 9.62], [4.52, 1.61, 1.15], [8.22, 5.08, 6.71], [0.98, 8.97, 0.58]], "Si": [[1.6, 2.06, 4.77], [8.33, 1.46, 1.78], [8.68, 1.56, 4.66], [3.43, 6.91, 3.05], [9.77, 10.0, 8.28], [3.0, 1.27, 0.53], [5.24, 5.04, 1.3], [9.98, 5.54, 0.13], [1.64, 9.17, 4.36], [0.01, 7.02, 5.44], [0.6, 2.95, 1.23], [2.18, 0.24, 6.94], [2.68, 6.12, 0.32], [1.5, 4.56, 6.74], [7.88, 3.73, 0.04], [6.61, 5.18, 6.9], [7.93, 9.05, 5.84], [6.94, 3.64, 3.34], [6.38, 2.49, 6.22], [9.55, 5.34, 7.67], [7.56, 9.43, 0.17], [4.64, 2.39, 3.52], [5.5, 7.87, 7.21], [2.19, 4.24, 3.81], [0.8, 0.01, 1.73], [1.12, 2.35, 8.61], [5.81, 1.66, 0.12], [5.93, 7.95, 1.87]]}}, "density": {"method": "The volume that VASP's r²SCAN+rVV10 gave after the learned potential's quench.", "known_error": "It was 4% from the measured density (root mean square) in 45 oxide glasses and dense films.", "g_per_cm3": 3.11}, "thermal_conductivity": {"method": "Calculated by the harmonic theory of Allen and Feldman, in r²SCAN+rVV10 without spin, by our plane-wave PAW DFT code. That relaxed the cell's atoms again at its volume, to 0.003 eV/Å, and found its force constants by perturbation theory, at 500 eV and Γ. They were interpolated to 4×4×4 wavevectors, with the long-ranged forces of the Born charges. A mode's diffusivity sums its couplings to the others by the heat flux, and we gave that sum's delta function a Gaussian's standard deviation of 1.7 meV, which is four spacings of the lower half of the modes. The modes have Bose–Einstein statistics, and the structure is frozen at every temperature. Anharmonicity, the long free paths of sound waves, any electrons' heat and a film's interfaces are left out.", "known_error": "It usually reads low, and it failed its check on films. For about 55 bulk oxide glasses at room temperature, it gave a median 0.8 of the measured value, and 0.65 to 1.1 for eight in ten. About a quarter of those were measured as diffusivities, which we multiplied by our own heat capacities. For 19 oxide and nitride films the median was 0.8 too, but that range was 0.5 to 1.6, and it predicted the changes between one laboratory's films no better than assuming none. In–Zn and In–Ga–Zn oxides read 0.45 to 0.75, and no oxide of Hf or Zr could be checked. Other temperatures are nearly unchecked, and the cold values can be much lower still, as Si₃N₄'s was at 100 K.", "cautions": ["Some of these results are doubtful; see the notes after them."], "at_300_k_w_per_m_k": 1.43, "along_x_y_and_z_at_300_k_w_per_m_k": [1.47, 1.46, 1.35], "by_temperature_w_per_m_k": {"100 K": 0.52, "150 K": 0.848, "200 K": 1.1, "250 K": 1.29, "300 K": 1.43, "400 K": 1.61, "500 K": 1.72, "600 K": 1.8}, "notes_on_the_results": {"cautions": ["In this cell, halving or doubling the Gaussian changes the value at 100 K by 14%."]}}, "dielectric_response": {"method": "Perturbation theory in r²SCAN+rVV10 by our DFT code, on a shifted 2×2×2 mesh, with the ions' part from the harmonic modes at Γ. One soft mode can dominate that part in a cell.", "known_error": "These weren't themselves checked against measurements. In 356 oxide cells both constants were a median 2% above those of a method in VASP, whose static constant erred by about 25% against measured oxides. That one was 1.6 to 1.8 times too high for five of nine films with much La or Zr, and only 0.4 to 0.6 of the four highest measured constants, those of Nb₂O₅, SrTa₂O₆, LaLuO₃ and a bismuth borate.", "electronic_dielectric_constant": 3.69, "static_dielectric_constant": 8.71, "mean_born_charges_e": {"Al": 2.83, "N": -2.38, "O": -2.04, "Si": 3.27}}, "run_times": ["r²SCAN+rVV10 relaxation, perturbation theory with a field and Allen–Feldman sums in our DFT code (100 atoms): 412 s on 16 vCPUs (AMD EPYC)."]}